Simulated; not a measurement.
{"material": "amorphous SiO₂/largely crystalline HfO₂ with an oxide layer of 75% Tc and 25% B", "family": "dipole layers between amorphous silica and largely crystalline hafnia", "design": {"dopant": "B", "codopant": "Tc", "share": 75}, "added_cations_1e14_per_cm2": {"B": 1.81, "Tc": 5.44}, "method": "Learned potentials made this structure. NEP89 quenched the two films, and PET-MAD relaxed them, and then, with every mass set to 25 u, melted the middle of the stack at 5000 K, held it at 3200 K for 4.5 ps, cooled it to 1400 K in 9 ps and then to 100 K, and relaxed it. r²SCAN at 500 eV (PAW, Γ point, dipole correction) then relaxed it for up to 12 steps, towards 0.12 eV/Å. Atoms tagged 0 stayed where the potentials put them, and those tagged 2 moved as one body. The undoped stacks' and crystalline oxides' values were calculated beforehand in the DFT code, with the same PAW files. A threshold shift is the vacuum step of a blank, which is the same stack with a layer of HfO₂, less this stack's. In trials with Tc alone, no chain of bonds joined the silica to the hafnia in 8 of 11 cells. The shift of such a cell is that of two separate faces with the oxide between them, and not of a bonded gate stack.", "check_against_measurements": "This method missed its check: for six elements, differences between mean shifts were 0.32 V off, where 0.25 was allowed and predicting no change gives 0.44. That supports a large change's direction, and not its size. The other quantities are unchecked. No measured shift was compared for B. No measured shift was compared for Tc.", "limits": "There is no silicon channel, gate metal or fixed charge, and the layer was put at the interface by hand. The potentials have no explicit long-range electrostatics. PET-MAD's energies favour large dipoles more than r²SCAN's do, so it probably exaggerates differences between layers. The slab's free faces can set its gap. The melt's height is fixed by an assumed volume for each oxide, which the added thickness mostly repeats.", "note": "This is one small glass. Its step scatters from glass to glass by 0.6 to 1.2 V, depending on the layer, so only the mean of many is a prediction. A state's shares are as the DFT code divides it among the atoms, and another division would give other shares.", "zero_of_the_shifts": "The blank only adds HfO₂ to HfO₂, which should shift nothing, yet its vacuum step lies 0.26 ± 0.05 V from that of the stack with no layer, for an unknown cause. So the zero of these shifts is unsure by about that much, and those from the blank were mostly more negative than the measured ones.", "left_out_of_the_mean_because": "the gap was under 0.2 eV", "r2SCAN": {"vacuum_step_hafnia_less_silica_eV": -2.691, "slab_gap_eV": 0.002, "highest_filled_state_shares": {"O": 0.48, "Si": 0.01, "Hf": 0.03, "B": 0.0, "Tc": 0.48}, "lowest_empty_state_shares": {"O": 0.87, "Si": 0.03, "Hf": 0.01, "B": 0.0, "Tc": 0.09}, "threshold_shift_V": 0.795, "largest_force_left_eV_per_angstrom": 0.146, "dopants": {"B": {"effective_coordination_number": 2.47, "oxygen_bond_angstrom": 1.317, "share_of_its_oxygens_on_Si": 0.2, "share_of_its_oxygens_on_Hf": 0.6}, "Tc": {"effective_coordination_number": 3.82, "oxygen_bond_angstrom": 1.735, "share_of_its_oxygens_on_Si": 0.12, "share_of_its_oxygens_on_Hf": 0.52}}, "Si_O_Si_bridges": 46, "oxygens_on_one_Si": 6, "O_O_bonds": 0}, "structure_from_the_learned_potentials": {"cell_angstrom": [10.5, 10.5, 31.0], "elements": "O O O O Si Si O Si Si Si Si O O Si O O O O Si O O O Si O O O Si Si O Si Si Si Si O O O O Si O O O Si O Si O O O O Si O O O O O O Si Si O Si O O O O O Si O O O O Si O O Hf O O O O O O O O O O O O O O Hf O Hf O Hf O O Hf O O O O O Hf Hf O Hf O O O O O Hf O Hf Hf Hf O Hf O Hf O Hf O O O O O O Hf Hf Hf O Hf O O O Hf Hf Hf O O O O Hf Hf O O O B O O Tc O Tc O O Tc O O O O Tc O O O O O Tc B O O O O O O O Tc O", "tags": "11100110101111110100100100100100010101110111101110000011010011101010010111211112112221122211221212112121222222211222121212121112221211212112111211111111111111111111111111111111", "positions_angstrom": [[1.28, 2.858, 9.836], [0.882, 5.53, 13.332], [1.761, 3.014, 12.412], [1.158, 9.436, 7.082], [10.282, 9.322, 7.888], [8.333, 1.054, 13.28], [4.19, 8.278, 12.413], [3.871, 9.848, 6.396], [1.773, 2.008, 11.136], [7.702, 5.45, 6.348], [3.526, 0.414, 9.38], [3.6, 7.199, 10.089], [1.55, 5.165, 11.027], [7.906, 3.803, 11.758], [5.447, 6.359, 13.635], [0.683, 0.779, 11.427], [6.388, 6.367, 6.149], [1.895, 8.903, 11.16], [8.786, 3.986, 8.741], [4.925, 8.612, 6.226], [10.209, 4.682, 9.059], [4.45, 1.598, 8.718], [5.206, 7.167, 6.909], [9.397, 7.436, 13.3], [5.641, 7.363, 8.474], [8.546, 9.056, 5.308], [5.3, 5.362, 12.318], [4.771, 2.083, 7.205], [7.656, 3.997, 5.613], [1.216, 4.457, 9.625], [1.164, 9.407, 5.47], [3.706, 4.853, 7.804], [9.131, 0.048, 5.711], [4.769, 4.981, 9.028], [3.899, 6.18, 6.869], [8.015, 3.683, 10.142], [9.299, 10.493, 7.341], [8.397, 8.725, 13.524], [6.95, 8.316, 12.892], [8.311, 2.313, 12.29], [9.624, 7.906, 7.428], [1.007, 10.046, 10.403], [3.747, 4.928, 12.216], [9.802, 5.846, 13.355], [4.281, 9.753, 10.293], [0.422, 7.996, 5.062], [1.862, 0.301, 9.262], [5.409, 5.133, 17.586], [4.985, 6.468, 9.66], [3.931, 3.467, 6.973], [6.352, 2.299, 7.072], [4.395, 0.877, 6.161], [0.125, 0.099, 5.005], [2.744, 9.601, 5.212], [5.811, 6.258, 11.034], [3.475, 8.546, 10.978], [9.46, 7.758, 5.792], [8.947, 4.946, 12.297], [7.792, 2.586, 6.419], [8.871, 6.288, 5.572], [8.777, 10.093, 12.674], [7.783, 3.057, 16.121], [6.859, 0.845, 14.05], [8.246, 1.367, 5.429], [5.452, 7.971, 13.36], [8.867, 2.793, 7.63], [3.242, 1.423, 10.837], [2.251, 5.004, 8.503], [7.91, 5.144, 7.953], [2.095, 4.63, 12.541], [3.472, 9.816, 7.984], [10.325, 9.366, 9.516], [5.061, 0.583, 21.96], [3.716, 2.557, 18.104], [1.498, 9.455, 25.992], [1.612, 1.932, 19.535], [8.355, 6.123, 22.439], [5.83, 0.648, 16.321], [8.828, 0.708, 17.684], [6.74, 5.956, 25.995], [8.438, 9.329, 22.327], [1.721, 9.9, 19.703], [1.812, 7.704, 24.176], [9.555, 9.46, 25.943], [9.552, 5.964, 25.95], [0.705, 7.598, 20.452], [0.449, 9.91, 21.924], [5.592, 0.707, 25.564], [4.342, 4.214, 23.982], [8.184, 5.96, 24.473], [3.174, 2.338, 22.269], [9.844, 7.754, 21.868], [4.342, 0.707, 23.977], [7.068, 4.209, 24.18], [7.188, 2.678, 20.525], [7.067, 0.708, 24.179], [0.379, 5.834, 22.227], [4.298, 5.967, 25.941], [0.753, 9.499, 17.098], [9.2, 1.292, 14.632], [5.596, 4.208, 25.567], [9.326, 0.646, 21.747], [7.066, 7.709, 24.182], [10.05, 3.934, 21.814], [1.815, 0.707, 24.175], [9.594, 0.708, 23.989], [9.554, 2.458, 25.944], [6.741, 9.459, 25.995], [1.813, 4.211, 24.17], [2.93, 9.456, 24.459], [4.299, 9.459, 25.932], [1.747, 6.027, 20.783], [7.277, 5.907, 20.803], [0.35, 0.706, 25.57], [9.594, 4.211, 23.99], [5.592, 7.708, 25.568], [8.474, 7.524, 20.36], [0.35, 4.207, 25.571], [4.09, 0.702, 20.257], [0.348, 7.705, 25.574], [3.131, 5.912, 22.344], [1.496, 5.953, 25.994], [0.002, 3.174, 16.183], [1.497, 2.46, 25.987], [3.492, 7.602, 20.534], [9.047, 1.817, 19.848], [7.246, 9.158, 20.253], [2.933, 5.958, 24.462], [8.182, 9.458, 24.471], [4.3, 2.459, 25.931], [5.106, 0.764, 18.284], [6.741, 2.458, 25.991], [9.071, 4.897, 17.689], [5.718, 9.005, 21.709], [8.184, 2.458, 24.47], [4.486, 4.102, 21.856], [2.931, 2.46, 24.457], [8.475, 2.496, 22.356], [9.062, 10.055, 19.78], [9.595, 7.705, 23.989], [0.454, 2.023, 21.857], [1.969, 0.659, 21.383], [7.938, 0.469, 15.915], [4.342, 7.707, 23.979], [8.27, 9.178, 15.096], [2.231, 7.479, 18.22], [8.986, 0.719, 19.007], [7.279, 6.929, 16.726], [4.674, 7.692, 16.973], [2.43, 3.342, 18.958], [3.299, 0.36, 15.169], [5.885, 6.748, 17.649], [6.213, 7.162, 19.42], [5.2, 9.058, 14.604], [4.376, 7.699, 21.956], [5.575, 6.251, 22.014], [2.739, 4.212, 14.337], [4.573, 2.524, 14.725], [8.526, 4.332, 20.514], [4.852, 0.391, 14.55], [4.619, 0.565, 12.918], [5.96, 4.358, 20.476], [6.406, 4.151, 12.33], [3.352, 4.457, 20.087], [3.448, 9.998, 17.632], [2.007, 9.165, 18.156], [3.632, 3.342, 14.526], [5.734, 2.519, 22.084], [1.661, 4.211, 17.776], [3.281, 9.645, 22.341], [6.347, 2.134, 18.851], [6.99, 0.592, 21.117], [6.285, 9.754, 18.68], [9.226, 5.332, 14.851], [9.127, 4.112, 16.198], [0.88, 4.3, 20.285]]}, "structure_after_r2SCAN": {"cell_angstrom": [10.5, 10.5, 31.0], "elements": "O O O O Si Si O Si Si Si Si O O Si O O O O Si O O O Si O O O Si Si O Si Si Si Si O O O O Si O O O Si O Si O O O O Si O O O O O O Si Si O Si O O O O O Si O O O O Si O O Hf O O O O O O O O O O O O O O Hf O Hf O Hf O O Hf O O O O O Hf Hf O Hf O O O O O Hf O Hf Hf Hf O Hf O Hf O Hf O O O O O O Hf Hf Hf O Hf O O O Hf Hf Hf O O O O Hf Hf O O O B O O Tc O Tc O O Tc O O O O Tc O O O O O Tc B O O O O O O O Tc O", "tags": "11100110101111110100100100100100010101110111101110000011010011101010010111211112112221122211221212112121222222211222121212121112221211212112111211111111111111111111111111111111", "positions_angstrom": [[1.386, 2.82, 9.823], [1.017, 5.378, 13.388], [1.821, 2.929, 12.432], [1.158, 9.436, 7.082], [10.282, 9.322, 7.888], [8.455, 0.865, 13.18], [4.324, 8.264, 12.411], [3.871, 9.848, 6.396], [1.81, 1.975, 11.144], [7.702, 5.45, 6.348], [3.62, 0.417, 9.438], [3.666, 7.161, 10.127], [1.605, 5.084, 11.055], [7.978, 3.662, 11.737], [5.48, 6.248, 13.607], [0.718, 0.743, 11.367], [6.388, 6.367, 6.149], [2.008, 8.905, 11.164], [8.786, 3.986, 8.741], [4.925, 8.612, 6.226], [10.223, 4.631, 9.105], [4.45, 1.598, 8.718], [5.206, 7.167, 6.909], [9.512, 7.23, 13.235], [5.641, 7.363, 8.474], [8.546, 9.056, 5.308], [5.389, 5.266, 12.28], [4.771, 2.083, 7.205], [7.656, 3.997, 5.613], [1.245, 4.427, 9.632], [1.164, 9.407, 5.47], [3.706, 4.853, 7.804], [9.131, 0.048, 5.711], [4.786, 4.959, 9.012], [3.899, 6.18, 6.869], [8.016, 3.62, 10.119], [9.299, 10.493, 7.341], [8.534, 8.541, 13.454], [7.061, 8.143, 12.891], [8.332, 2.142, 12.213], [9.624, 7.906, 7.428], [1.071, 9.987, 10.401], [3.838, 4.832, 12.138], [9.923, 5.65, 13.328], [4.387, 9.713, 10.256], [0.422, 7.996, 5.062], [1.96, 0.278, 9.251], [6.261, 4.378, 17.564], [5.04, 6.428, 9.657], [3.931, 3.467, 6.973], [6.352, 2.299, 7.072], [4.395, 0.877, 6.161], [0.125, 0.099, 5.005], [2.744, 9.601, 5.212], [5.89, 6.181, 11.007], [3.584, 8.516, 10.994], [9.46, 7.758, 5.792], [9.103, 4.728, 12.264], [7.792, 2.586, 6.419], [8.871, 6.288, 5.572], [8.867, 9.896, 12.556], [8.306, 2.678, 16.252], [7.023, 0.652, 14.042], [8.246, 1.367, 5.429], [5.559, 7.855, 13.368], [8.867, 2.793, 7.63], [3.272, 1.338, 10.87], [2.251, 5.004, 8.503], [7.91, 5.144, 7.953], [2.218, 4.526, 12.552], [3.472, 9.816, 7.984], [10.402, 9.333, 9.51], [5.544, -0.199, 21.947], [4.119, 1.783, 18.139], [2.019, 8.618, 25.993], [1.999, 1.078, 19.521], [8.898, 5.242, 22.428], [6.258, 0.301, 16.386], [9.242, 0.144, 17.65], [7.262, 5.12, 25.995], [8.936, 8.521, 22.315], [2.186, 9.089, 19.654], [2.334, 6.868, 24.176], [10.077, 8.623, 25.943], [10.073, 5.127, 25.95], [1.304, 6.769, 20.481], [0.922, 9.066, 21.884], [6.114, -0.13, 25.564], [4.864, 3.377, 23.983], [8.706, 5.123, 24.473], [3.658, 1.496, 22.269], [10.418, 6.985, 21.866], [4.864, -0.13, 23.978], [7.59, 3.372, 24.18], [7.659, 1.926, 20.571], [7.588, -0.129, 24.179], [0.923, 5.005, 22.253], [4.82, 5.13, 25.941], [1.228, 9.168, 16.995], [9.418, 1.09, 14.459], [6.118, 3.372, 25.567], [9.799, -0.152, 21.741], [7.588, 6.872, 24.182], [10.517, 3.137, 21.808], [2.337, -0.13, 24.176], [10.116, -0.128, 23.989], [10.076, 1.621, 25.944], [7.263, 8.622, 25.995], [2.334, 3.374, 24.17], [3.452, 8.619, 24.459], [4.821, 8.623, 25.932], [2.28, 5.174, 20.82], [7.852, 5.143, 20.778], [0.871, -0.13, 25.57], [10.115, 3.374, 23.99], [6.114, 6.871, 25.568], [9.047, 6.765, 20.386], [0.872, 3.371, 25.571], [4.499, -0.087, 20.298], [0.869, 6.869, 25.574], [3.715, 5.077, 22.346], [2.018, 5.116, 25.994], [0.484, 3.022, 15.729], [2.019, 1.624, 25.987], [4.091, 6.676, 20.452], [9.498, 1.066, 19.884], [7.778, 8.394, 20.18], [3.454, 5.122, 24.462], [8.704, 8.622, 24.472], [4.821, 1.622, 25.932], [5.55, 0.042, 18.277], [7.262, 1.621, 25.991], [9.775, 4.59, 17.584], [6.164, 8.26, 21.639], [8.706, 1.621, 24.47], [4.883, 3.19, 21.866], [3.453, 1.623, 24.457], [8.97, 1.702, 22.363], [9.52, 9.32, 19.67], [10.116, 6.868, 23.989], [0.942, 1.195, 21.843], [2.433, -0.172, 21.326], [8.3, 0.279, 15.891], [4.863, 6.87, 23.98], [8.5, 9.003, 15.015], [2.42, 6.877, 17.924], [9.435, 0.034, 18.963], [7.707, 6.537, 16.66], [5.003, 6.762, 17.086], [2.786, 2.512, 18.964], [3.711, 0.337, 15.535], [6.421, 6.055, 17.634], [6.799, 6.438, 19.408], [5.33, 8.886, 14.654], [4.888, 6.959, 21.916], [6.197, 5.746, 22.02], [3.002, 4.053, 14.301], [4.883, 2.416, 14.71], [9.029, 3.55, 20.456], [5.107, 0.24, 14.62], [4.622, 0.346, 13.037], [6.438, 3.656, 20.673], [6.505, 4.073, 12.329], [3.802, 3.607, 20.083], [3.966, 9.236, 17.59], [2.412, 8.556, 18.008], [3.917, 3.207, 14.506], [6.216, 1.696, 22.121], [1.995, 3.324, 17.755], [3.77, 8.749, 22.336], [6.726, 1.421, 18.972], [7.487, -0.203, 21.126], [6.723, 9.025, 18.682], [9.314, 5.085, 14.8], [9.579, 3.832, 16.093], [1.361, 3.466, 20.293]]}, "run_times": ["melt and quench of 2 cells with the learned potential PET-MAD, 64 runs (176 atoms): 3,810 to 7,221 s each on 4 vCPUs (AMD EPYC).", "r²SCAN relaxation, 127 runs (176 atoms): 197 to 989 s each on 16 vCPUs (AMD EPYC, Intel Xeon).", "HSE06 single point, 3 runs (176 atoms): 1,290 to 1,454 s each on 16 vCPUs (AMD EPYC, Intel Xeon)."]}